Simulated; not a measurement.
{"formula": "K2AgBi", "space_group": "Cmcm", "property": "Seebeck coefficient against doping and temperature", "of": {"carriers": "electrons"}, "method": {"name": "Boltzmann equation at a constant relaxation time, on r²SCAN's bands with spin–orbit coupling and without rVV10", "program": "The DFT code and BoltzTraP2 26.3.1", "known_error": "In our only tests with gaps over 1 eV in r²SCAN, on three oxides and TiCoSb, whose gaps reach 2.2 eV, it fell short of all 14 measured coefficients, typically by a third."}, "notes": ["BoltzTraP2 interpolated the bands from 272 k-points that symmetry leaves distinct, and misses further points near the edges by about 1 meV.", "Each mass is that of one parabolic band with as many electrons and the same conductivity or Seebeck coefficient. Those are of the electrons alone, and count the undoped crystal's own among them.", "The values without an axis are for grains of all orientations side by side.", "While one sign of carrier conducts, the coefficient depends on how the relaxation time changes with energy, and not on its length. The second set of values has scattering in proportion to the density of states, which in doped crystals missed measurements by more, nearly always falling short, and sometimes had the wrong sign.", "Doping only moves the Fermi level in the static crystal's bands, which is crude at 10²¹ per cm³. Phonon drag and polarons are left out, and whether the crystal can be so doped or so heated isn't calculated.", "The remaining notes are on the crystal's structure and ground state.", "The gap in r²SCAN+rVV10 is typically 20 to 30% too narrow, by our tests.", "With spin–orbit coupling a gap in r²SCAN+rVV10 is usually too narrow, so it needn't be nearer the real one than the gap without."], "caution": "Some of these results are doubtful; see the notes after them.", "structure": {"cell": {"a": 10.543, "b": 8.387, "c": 6.286}, "sites": [["K", "8g", 0.1732, 0.3486, 0.25], ["Ag", "4a", 0, 0, 0], ["Bi", "4c", 0, 0.7271, 0.25]], "relaxed_in": "r²SCAN+rVV10", "starting_structure": "a measured one from the Crystallography Open Database"}, "values": {"net_doping_per_cm3": [1e+18, 1e+19, 1e+20, 1e+21], "seebeck_coefficient_microvolt_per_K": {"300 K": [-310, -142, -71, -50], "600 K": [-445, -261, -135, -89], "900 K": [-532, -357, -202, -119]}, "seebeck_coefficient_with_scattering_by_density_of_states_microvolt_per_K": {"300 K": [-244, -74, -16, 23], "600 K": [-341, -154, -34, 20], "900 K": [-413, -224, -69, 6]}, "seebeck_coefficient_by_axis_microvolt_per_K": {"a": {"300 K": [-312, -143, -67, -50], "600 K": [-444, -260, -133, -95], "900 K": [-539, -358, -205, -128]}, "b": {"300 K": [-295, -124, -69, -43], "600 K": [-422, -239, -125, -87], "900 K": [-499, -336, -189, -125]}, "c": {"300 K": [-323, -155, -74, -53], "600 K": [-460, -275, -141, -86], "900 K": [-548, -368, -207, -113]}}, "conductivity_over_relaxation_time_1e18_per_ohm_m_s": {"300 K": [0.11, 1.0, 7.1, 42], "600 K": [0.087, 0.83, 6.6, 41], "900 K": [0.073, 0.68, 5.8, 39]}, "conductivity_over_relaxation_time_by_axis_1e18_per_ohm_m_s": {"a": {"300 K": [0.071, 0.65, 4.5, 27], "600 K": [0.056, 0.53, 4.2, 27], "900 K": [0.046, 0.43, 3.7, 26]}, "b": {"300 K": [0.12, 1.0, 5.6, 26], "600 K": [0.083, 0.75, 5.2, 27], "900 K": [0.062, 0.57, 4.5, 27]}, "c": {"300 K": [0.14, 1.3, 11, 72], "600 K": [0.12, 1.2, 10, 69], "900 K": [0.11, 1.0, 9.2, 63]}}, "undoped_seebeck_coefficient_microvolt_per_K": {"600 K": -544, "900 K": -404}, "undoped_seebeck_coefficient_with_scattering_by_density_of_states_microvolt_per_K": {"600 K": -828, "900 K": -542}, "undoped_seebeck_coefficient_by_axis_microvolt_per_K": {"a": {"600 K": -734, "900 K": -524}, "b": {"600 K": -299, "900 K": -207}, "c": {"600 K": -664, "900 K": -492}}, "undoped_conductivity_over_relaxation_time_1e18_per_ohm_m_s": {"600 K": 0.00033, "900 K": 0.017}, "undoped_conductivity_over_relaxation_time_by_axis_1e18_per_ohm_m_s": {"a": {"600 K": 0.00019, "900 K": 0.01}, "b": {"600 K": 0.00036, "900 K": 0.017}, "c": {"600 K": 0.00043, "900 K": 0.025}}, "undoped_carriers_of_each_sign_per_cm3": {"600 K": 3000000000000000.0, "900 K": 2.1e+17}, "fermi_level_above_the_conduction_band_bottom_eV": {"300 K": [-0.03, 0.06, 0.21, 0.48], "600 K": [-0.12, 0.0, 0.18, 0.45], "900 K": [-0.26, -0.08, 0.13, 0.42]}, "conductivity_mass_in_electron_masses": {"300 K": [0.25, 0.28, 0.4, 0.67], "600 K": [0.32, 0.34, 0.43, 0.69], "900 K": [0.41, 0.42, 0.48, 0.73]}, "seebeck_mass_in_electron_masses": {"300 K": [0.24, 0.26, 0.53, 1.7], "600 K": [0.34, 0.37, 0.57, 1.6], "900 K": [0.51, 0.53, 0.7, 1.5]}, "highest_power_factor_over_relaxation_time_1e10_W_per_m_K2_s": {"300 K": 11, "600 K": 32, "900 K": 55}, "doping_at_that_power_factor_per_cm3": {"300 K": 1e+21, "600 K": 1e+21, "900 K": 1e+21}, "seebeck_coefficient_at_that_power_factor_microvolt_per_K": {"300 K": -50, "600 K": -89, "900 K": -119}, "with_a_coefficient_of_at_least_100_microvolt_per_K": {"highest_power_factor_over_relaxation_time_1e10_W_per_m_K2_s": {"300 K": 2.4, "600 K": 15}, "doping_at_that_power_factor_per_cm3": {"300 K": 3e+19, "600 K": 3e+20}, "seebeck_coefficient_at_that_power_factor_microvolt_per_K": {"300 K": -101, "600 K": -101}}, "gap_of_these_bands_eV": 1.06}, "ground_state": {"method": "r²SCAN+rVV10", "program": "dft", "energy_above_hull_meV_per_atom": 0, "magnetic_order": "none"}, "notes_on_the_results": {"notes": ["The undoped crystal's own electrons and holes change the coefficient by 10 μV/K or more up to 10¹⁸ per cm³ at 900 K, and the second set's often at heavier doping and lower temperature too. Those values hang on the gap, and on giving electrons and holes the same relaxation time. r²SCAN usually makes a gap too narrow. HSE06 gives these bands a gap of 1.12 eV.", "The bands have a gap of 1.06 eV, against a gap of 1.25 eV without spin–orbit coupling.", "Within 0.3 eV of their bottom, the conduction bands have minima at Γ (one valley) and at Γ (one valley, 0.14 eV higher).", "The undoped values hang on the gap, and the coefficient above all on the assumption that electrons and holes have the same relaxation time. At 600 K they hold only for a perfect crystal, since a real one's defects can outnumber so few carriers. At 600 K the coefficient can be tens of μV/K off, since the sums count no state over 18 kT from the Fermi level. At 300 K the gap is too wide for the sums to give them.", "The highest power factor is sought among the dopings of 10¹⁷ to 10²¹ per cm³ that give the coefficient the carriers' own sign, and leave the Fermi level within 0.5 eV of the gap. At 300, 600 and 900 K it is still rising at one of those limits. At 300 and 600 K its coefficient is under 100 μV/K in size, so the carriers' own conduction of heat would leave a poor thermoelectric.", "The remaining notes are on the crystal's structure and ground state.", "The crystal's relaxation began in space group C222_1 with 8 atoms in the primitive cell, and ended within 0.03 Å of the higher symmetry of space group Cmcm."]}, "run_times": {"this_property": ["r²SCAN single point, 2 runs (8 atoms): 7 s (36 k-points) and 12 s (144 k-points) on 4 vCPUs (AMD EPYC).", "r²SCAN single point with band energies, 2 runs (8 atoms, 36 k-points): 9 s (bands at 8 k-points) and 13 s (bands at 55 k-points) on 4 vCPUs (AMD EPYC).", "r²SCAN+SOC single point with band energies, 3 runs (8 atoms, 36 k-points): from 14 s (bands at 32 k-points) to 52 s (bands at 169 k-points) on 16 vCPUs (Intel Xeon), summing to 97 s.", "r²SCAN+SOC single point with band energies (8 atoms, 36 k-points, bands at 6 k-points): 14 s on 4 vCPUs (AMD EPYC).", "BoltzTraP2, band interpolation and Boltzmann transport (8 atoms, 8 bands, 272 irreducible k-points): 8 s on 4 vCPUs (AMD EPYC).", "BoltzTraP2, band interpolation and search for valleys (8 atoms, 8 bands, 272 irreducible k-points): 7 s on 4 vCPUs (AMD EPYC).", "Together these used 31 vCPU-minutes."]}}